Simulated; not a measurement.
{"formula": "WN", "space_group": "P-6m2", "property": "vacancy", "of": {"defect": "W vacancy", "charge": 0}, "method": {"name": "r²SCAN supercell, relaxed in a fixed cell", "program": "dft", "known_error": "In 25 pure metals the vacancy's energy was 0.3 eV from the measured one on average and up to 1.1 eV off; no alloy or metallic compound was checked, and of magnetic compounds only two oxides, whose O vacancies were 0.3 and 0.9 eV too high."}, "notes": ["It is in a supercell of 64 atoms that repeats every 9.5 Å.", "The values leave out spin–orbit coupling.", "The remaining notes are on the crystal's structure and ground state.", "A real form can lie above another if it is made at high pressure or temperature. DFT can also misrank two forms, as r²SCAN puts rutile above anatase, and hcp Co above bcc."], "structure": {"cell": {"a": 2.852, "c": 2.891}, "sites": [["W", "1a", 0, 0, 0], ["N", "1d", "1/3", "2/3", 0.5]], "relaxed_in": "r²SCAN", "starting_structure": "a calculated one from the Materials Project"}, "values": {"formation_energy_with_its_atom_put_in_its_element_eV": -3.15, "the_same_with_no_atom_moved_eV": -2.56, "element_as": "bcc W (space group Im-3m)", "change_of_net_moment_muB": 0.0}, "ground_state": {"method": "r²SCAN", "program": "dft", "energy_above_hull_meV_per_atom": 326, "magnetic_order": "none"}, "notes_on_the_results": {"notes": ["Since its energy is below zero, the perfect crystal would give up some W to the element.", "Relaxing moves the nearest atoms: 6 N by 0.03 Å outwards on average.", "A learned potential (PET-OMat) gave DFT its first guess, and found no other low minimum by pushing the atoms around this vacancy.", "The remaining notes are on the crystal's structure and ground state.", "The crystal lies 326 meV per atom above another structure of this formula, one from OQMD in space group Pm-3m."]}, "run_times": {"this_property": ["The learned potential PET-OMat, relaxations of a supercell with a vacancy (63 atoms, 1 defect position): 34 s on 16 vCPUs (AMD EPYC).", "r²SCAN relaxation in a fixed cell, 2 runs (3×3×3 k-mesh): 3.3 min (63 atoms, 7 steps) and 4.3 min (64 atoms, 5 steps) on 16 vCPUs.", "r²SCAN single point, 4 runs (63 atoms): from 19 s (3×3×3 k-mesh) to 2.1 min (6×6×6 k-mesh) on 16 vCPUs (AMD EPYC), summing to 5.4 min.", "r²SCAN single point, 2 runs (2 atoms): 4 s (864 k-points) and 28 s (6,912 k-points) on 4 vCPUs (AMD EPYC).", "Together these used 3.7 vCPU-hours.", "Its runs, timed or not, include those on the perfect crystal, but not any shared ones behind its element's energy."]}}